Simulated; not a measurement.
{"formula": "Zr2PdZn16", "space_group": "R3m", "property": "relaxed structure and formation energy", "method": {"name": "r²SCAN", "program": "dft", "known_error": "On alloys and other crystals with few anions or none in our tests, it missed measured formation enthalpies by 0.05 eV per atom and volumes by 1.5% on average. Its competing phases and elements may have used any of our builds. Put on one zero, their energies agreed within 0.13 meV per atom in nine of ten, but about one magnetic run in fifty ended in another state."}, "notes": ["A learned potential took the relaxation's first steps, and DFT finished it. No distortion of lower symmetry was looked for, except any that an order of spins or orbitals brings, so the crystal may be unstable against one.", "The hull is built from a list of measured and predicted phases of these elements, in the same method. Most of those were relaxed by a learned potential and then loosely by DFT, which in a few left the potential's cell as it was.", "In our tests the cohesive energies of 22 transition metals missed by 0.4 eV per atom on average, and a compound carries its elements' errors in proportion.", "The states at the Fermi level are averaged over about 0.1 eV.", "A label such as Zr1 counts that element's sites, in the structure's order.", "The formation energy is relative to ω-Zr (lower in r²SCAN than its usual form), fcc Pd (ferromagnetic in r²SCAN, unlike the real metal; the moments lower that metal by about 10 meV per Pd atom) and hcp Zn.", "Our list of phases has no other structure of this formula, so none was compared."], "structure": {"cell": {"a": 8.7, "c": 12.776}, "sites": [["Zr", "3a", 0, 0, 0], ["Zr", "3a", 0, 0, 0.3276], ["Pd", "3a", 0, 0, 0.5648], ["Zn", "3a", 0, 0, 0.7689], ["Zn", "9b", 0.163, 0.837, 0.1467], ["Zn", "9b", 0.1657, 0.8343, 0.4961], ["Zn", "9b", 0.1736, 0.8264, 0.8457], ["Zn", "18c", 0.0358, 0.3689, 0.3289]], "relaxed_in": "r²SCAN", "before_relaxation": {"source": "a calculated one from the Alexandria database", "space_group": "R3m", "cell": {"a": 8.806, "c": 12.971}, "sites": [["Zr", "3a", 0, 0, 0], ["Zr", "3a", 0, 0, 0.3294], ["Pd", "3a", 0, 0, 0.5651], ["Zn", "3a", 0, 0, 0.77], ["Zn", "9b", 0.1636, 0.8364, 0.1459], ["Zn", "9b", 0.1661, 0.8339, 0.4969], ["Zn", "9b", 0.1751, 0.8249, 0.8472], ["Zn", "18c", 0.0354, 0.3684, 0.3294]]}}, "values": {"formation_energy_eV_per_atom": -0.247, "energy_above_hull_meV_per_atom": 8, "cohesive_energy_eV_per_atom": 2.3, "band_gap_eV": 0.0, "states_at_fermi_level_per_eV_per_atom": 0.29, "unenhanced_sommerfeld_coefficient_mJ_per_K2_per_mol_of_atoms": 0.68, "density_g_per_cm3": 7.94, "volume_Å3_per_atom": 14.69, "magnetic_order": "none", "dimensions_of_bonding": 3, "is_polar": true, "nearest_neighbours_Å": {"Zn–Zn": 2.47, "Pd–Zn": 2.61, "Zr–Zn": 2.95, "Zr–Pd": 3.03}, "neighbours": {"Zr1": "19 Zn at 2.95 to 3.34 Å", "Zr2": "1 Pd at 3.03 Å and 18 Zn at 3.07 to 3.37 Å", "Pd": "13 Zn at 2.61 to 2.87 Å and 1 Zr at 3.03 Å", "Zn1": "1 Pd at 2.61 Å, 12 Zn (3 at 2.64, 3 at 2.79 and 6 at 2.93 Å) and 1 Zr at 2.95 Å", "Zn2": "8 Zn at 2.47 to 2.68 Å, 1 Pd at 2.79 Å and 3 Zr (1 at 3.09, 1 at 3.22 and 1 at 3.37 Å)", "Zn3": "9 Zn at 2.50 to 2.64 Å, 1 Pd at 2.65 Å and 2 Zr at 3.30 and 3.34 Å [icosahedron]", "Zn4": "9 Zn at 2.47 to 2.79 Å and 3 Zr (1 at 3.07, 1 at 3.28 and 1 at 3.32 Å) [distorted icosahedron]", "Zn5": "9 Zn at 2.50 to 2.93 Å, 1 Pd at 2.87 Å and 2 Zr at 3.07 Å"}, "lowest_mixture_of_other_formulas": [{"formula": "Zr5Zn39", "space_group": "C2/m", "share_of_atoms": 0.609, "formation_energy_eV_per_atom": -0.203, "structure_is_from": "the Materials Project"}, {"formula": "PdZn3", "space_group": "I4/mmm", "share_of_atoms": 0.21, "formation_energy_eV_per_atom": -0.376, "structure_is_from": "the Materials Project"}, {"formula": "ZrZn4", "space_group": "Fm-3m", "share_of_atoms": 0.18, "formation_energy_eV_per_atom": -0.284, "structure_is_by_analogy": true}], "energy_above_that_mixture_meV_per_atom": 8}, "notes_on_the_results": {"notes": ["The relaxed crystal is itself among the listed phases, one from Alexandria.", "No lower state came from starting with parallel or opposed spins."]}, "run_times": {"relaxation_and_ground_state": ["The learned potential PET-MAD, first guess at the structure, which DFT may not use (19 atoms): 11 s on 4 vCPUs (AMD EPYC).", "r²SCAN single point, 7 runs (19 atoms): from 29 s (128 k-points, light settings) to 71 s (112 k-points, spin-polarised, light settings) on 4 vCPUs, summing to 5.2 min.", "r²SCAN single point, 5 runs: from 20 s (19 atoms, 400 k-points) to 52 s (38 atoms, 56 k-points, spin-polarised, light settings) on 16 vCPUs (AMD EPYC), summing to 3.2 min.", "r²SCAN relaxation (19 atoms, 175 k-points, 5 steps): 23 s on 16 vCPUs (AMD EPYC).", "r²SCAN single point with band energies (19 atoms, 175 k-points, bands at 98 k-points): 31 s on 16 vCPUs (AMD EPYC).", "Together these used 87 vCPU-minutes."]}}